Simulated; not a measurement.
{"formula": "KGe5Br11", "space_group": "C2/m", "property": "Bader charges", "method": {"name": "r²SCAN+rVV10, with Bader's analysis of the density", "program": "our DFT code", "known_error": "In our tests on over 100 crystals, our DFT code's and VASP's mean charges of an element differed by 0.01 e in the median, and by about 0.3 e at most, in perchlorates, where our DFT code's match a calculation with all the electrons."}, "notes": ["Sites are numbered by element in the order of the structure's list, and are given only where an element's atoms differ by 0.05 e or more.", "A Bader charge is not an oxidation state: in a salt it's usually smaller, and in an alloy it also counts how the atoms share the space.", "Our own script averages the atoms' charges, and gives any maximum of the density on a bond between two like atoms of a non-metal or metalloid to those atoms.", "The remaining notes are on the crystal's structure and ground state.", "The gap of a halide in r²SCAN+rVV10 is typically 25 to 35% too narrow, by our tests."], "caution": "The crystal's structure or ground state is in some doubt; see the notes after the results.", "structure": {"cell": {"a": 9.734, "b": 14.373, "c": 8.2, "beta": 108.81}, "sites": [["K", "2a", 0, 0, 0], ["Ge", "2b", 0, 0.5, 0], ["Ge", "8j", 0.2174, 0.1509, 0.6639], ["Br", "2c", 0, 0, 0.5], ["Br", "4i", 0.3907, 0, 0.6392], ["Br", "8j", 0.082, 0.2256, 0.3], ["Br", "8j", 0.2146, 0.3726, 0.0033]], "relaxed_in": "r²SCAN+rVV10", "starting_structure": "a calculated one from the Alexandria database"}, "values": {"mean_charges_e": {"K": 0.88, "Ge": 1.01, "Br": -0.54}, "charges_of_unlike_sites_e": {"Br1": -0.61, "Br2": -0.48, "Br3": -0.55, "Br4": -0.54}, "mean_basin_volumes_Å3": {"K": 24.3, "Ge": 18.9, "Br": 36.6}}, "ground_state": {"method": "r²SCAN+rVV10", "program": "our DFT code", "energy_above_hull_meV_per_atom": 82, "magnetic_order": "none"}, "notes_on_the_results": {"notes": ["The basins leave out 4% of the cell, where the density is under 0.001 electrons per bohr³.", "The remaining notes are on the crystal's structure and ground state.", "The crystal's strongest bonds, judged by their lengths, formed layers before its relaxation, and now form a three-dimensional network."]}, "run_times": {"this_property": ["Our DFT code, r²SCAN+rVV10 single point with Bader charges (17 atoms, 80 k-points): 9 s on 16 vCPUs (AMD EPYC)."]}}